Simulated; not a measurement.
{"formula": "UAu2Al", "space_group": "Pnma", "property": "electric field gradients and quadrupole couplings", "method": {"name": "r²SCAN", "program": "dft", "known_error": "These runs use the DFT code's usual PAW data, as the ground state did."}, "notes": ["The gradients are for atoms at rest. Vzz is the tensor's principal value of largest size. A coupling is the size of eQVzz/h, for the isotope's tabulated quadrupole moment Q (Stone, IAEA, INDC(NDS)-0833, 2021).", "Spin–orbit coupling is left out, which can move the gradients at and beside U and Au. In our tests it moved some heavy elements' by next to nothing, and Bi's in Bi₂Se₃ by over half.", "The gradients are those of the magnetic state, whose order, uneven filling of the orbitals or slight distortion can give a site a gradient or an asymmetry that the structure's symmetry forbids. Where it makes a site's atoms differ, the largest is given. An NQR line leaves out the hyperfine field of that order, which would split it.", "The remaining notes are on the crystal's structure and ground state.", "A partly filled 5f shell has several states in r²SCAN, and a calculation can end in one that is up to 0.1 eV per atom above the lowest, with another gap and another ranking of the magnetic orders. In our tests, r²SCAN's volumes for metals with moments on uranium ran from 4% too small to 7% too large.", "DFT can miss strong correlation in the 5f bands of uranium, so the real states at the Fermi level may be quite different.", "r²SCAN can give a metal moments that are too large, or that the real one lacks, and can choose the wrong order."], "caution": "Some of these results are doubtful; see the notes after them.", "values": {"sites": {"U": {"Vzz_1e21_V_per_m2": null}, "Au": {"Vzz_1e21_V_per_m2": -15.4, "asymmetry": 0.4, "Vzz_axis": "at 41° to its shortest bond (to Al)", "isotope": "197Au", "quadrupole_coupling_size_MHz": 204, "highest_NQR_line_MHz": 105}, "Al": {"Vzz_1e21_V_per_m2": -0.45, "asymmetry": 0.37, "isotope": "27Al", "quadrupole_coupling_size_MHz": 1.58, "highest_NQR_line_MHz": 0.463}}}, "structure": {"cell": {"a": 8.456, "b": 6.94, "c": 5.632}, "sites": [["U", "4c", 0.0589, 0.25, 0.1559], ["Au", "8d", 0.1732, 0.0449, 0.6257], ["Al", "4c", 0.3901, 0.25, 0.8428]], "relaxed_in": "r²SCAN", "starting_structure": "a calculated one from the Materials Project"}, "ground_state": {"method": "r²SCAN", "program": "dft", "energy_above_hull_meV_per_atom": 44, "magnetic_order": "antiferromagnetic"}, "notes_on_the_results": {"notes": ["In 10²¹ V/m², Vzz comes out as −13.2 (asymmetry 0.27) at U. That isn't given as a value, since the f shell may be partly filled, and this calculation can't be relied on for which of its orbitals are filled.", "The gradient at Au is less sure than the known error says. Those of linear gold(I) were 11 to 38% too small, and those of square-planar gold(III) up to 1.9 mm/s off, most of all where the measured one is near zero.", "At Al, a coarser mesh of k-points may change the gradient by up to a quarter, or by 0.04 × 10²¹ V/m² where it is small.", "The remaining notes are on the crystal's structure and ground state.", "The ground state's moments on uranium are the spins alone, without the orbital moments that spin–orbit coupling brings. The real moments on uranium, and their order, may be quite different, and in many such metals they vanish."]}, "run_times": {"this_property": ["r²SCAN single point with electric field gradients (16 atoms, 588 k-points, spin-polarised): 4.7 min on 16 vCPUs (Intel Xeon).", "r²SCAN single point with electric field gradients on a coarser k-mesh as a check (16 atoms, 280 k-points, spin-polarised): 3.7 min on 16 vCPUs (Intel Xeon).", "Together these used 2.2 vCPU-hours."]}}